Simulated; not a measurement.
{"material": "amorphous Sc₀.₇Si₀.₃O₁.₄₁N₀.₁₆ on Ge", "family": "amorphous insulators on silicon, germanium and other cubic channels", "design": {"channel": "Ge", "host": "Sc", "guest": "Si", "share": 0.3, "nitrogen": 0.1}, "what": "one periodic stack of amorphous Sc₀.₇Si₀.₃O₁.₄₁N₀.₁₆ and Ge(001), with two interfaces", "formula": "Sc38Ge88N10O90Si16", "method": "A stack is periodic, with two abrupt interfaces on Ge(001), and has no native oxide, interlayer, hydrogen or fixed charge. The insulator has just enough extra anions to take the electrons of the faces' cut bonds. The insulator was melted and quenched between the faces by the learned potential PET-MAD, with every mass set to 25 u, under restraints that keep the channel whole, its back bonds free of anions, the anions apart and the film unpolarised. Then r²SCAN relaxed it for up to about eight steps at one k-point, with the channel's inner planes held, and lined up the two sides by the potentials at their atoms. The insulator's edges are medians over 6 cells of the glass alone, which PET-MAD quenched and r²SCAN relaxed. They are from PBE0 with 1/ε∞ of exact exchange, in one snapshot of PET-MAD's zero-point and 300 K vibrations. The channel's edges are HSE06's at r²SCAN's lattice, with the valence edge raised as spin–orbit coupling raises r²SCAN's. The code is our DFT code, but for the channel's lattice and spin–orbit shift and the glass's ε∞, which are VASP's.", "check_against_measurements": {"summary": "This method failed its check, against internal photoemission from one group on 12 channels and photoemission from seven groups on silicon. Between channels, a change in the insulator's conduction edge over the channel's valence edge was 0.68 eV off (root mean square), where 0.5 was allowed and predicting no change gives 0.70. A change of insulator was 0.69 eV off for electrons, against 0.64, and 0.87 for holes, against 0.92. Without silica, both were about twice as far off as predicting no change. Against internal photoemission, the conduction edges of insulators other than silica lay 0.5 eV too low on silicon, on average, and 0.5 eV too high on germanium. Barriers for holes were 0.7 eV too high on average, and Al₂O₃'s and HfO₂'s on silicon 0.9 to 2.3 eV too high. Nine of the alloy channels weren't compared, SiGe among them. The channel's gap, which the barrier for electrons subtracts, is unchecked, as are the density, the permittivity and the bonds.", "properties": {}}, "caveats": ["The potential feels no long-range field, and it sets where the ions near the interface end up, and so the interface's dipole. Melting eight pairs again in r²SCAN moved their mean barriers by up to 0.7 eV, and the standard errors leave that out.", "A stack has a gap if r²SCAN gives it over 0.3 eV at its one k-point. The others are averaged in, and the mean is unsound if they are the majority.", "By our own rule, a cell is partly crystallised if its cations' strongest Bragg peak is over half a perfect crystal's. Glassy ones have 0.15 to 0.4 of it, and some lie between.", "The hybrid's gaps of these glasses can miss those of real films by about 2 eV either way. Silica's is 9.9 eV against a measured 8.9 (Afanas'ev and Stesmans, 2000)."], "this_stack": {"electron_barrier_ev": 2.343, "hole_barrier_ev": 2.933, "r2scan_gap_at_one_k_point_ev": 0.741}, "mean_of_all_stacks": {"electron_barrier_ev": 2.666, "hole_barrier_ev": 2.61, "percent_with_a_gap": 70.0}, "partly_crystallised": false, "strongest_bragg_peak_of_the_cations": 0.173, "mean_atom_of_the_channel_faces": {"bonds_to_insulator_anions": 2.0, "bonds_to_insulator_cations": 0.062, "bonds_along_the_face": 0.0, "share_with_under_four_bonds": 0.0}, "largest_force_left_ev_angstrom": 0.043, "quench_ps": 13.8, "structure_from_learned_potential": {"lattice_angstrom": [[11.361, 0.0, 0.0], [0.0, 11.361, 0.0], [0.0, 0.0, 32.555]], "sites_fractional": [["Ge", 0.0145, 0.0243, 0.4347], ["Ge", 0.2203, 0.2289, 0.4309], ["Ge", 0.0009, 0.5097, 0.4292], ["Ge", 0.2151, 0.7043, 0.4397], ["Ge", 0.5139, 0.0331, 0.4427], ["Ge", 0.8149, 0.2953, 0.4425], ["Ge", 0.5357, 0.5283, 0.4504], ["Ge", 0.7116, 0.7515, 0.4391], ["Ge", 0.1213, 0.3768, 0.3883], ["Ge", 0.3763, 0.1275, 0.3935], ["Ge", 0.1268, 0.8708, 0.3969], ["Ge", 0.3793, 0.615, 0.3994], ["Ge", 0.6386, 0.3807, 0.4026], ["Ge", 0.8788, 0.1378, 0.392], ["Ge", 0.6026, 0.8825, 0.3945], ["Ge", 0.8668, 0.6434, 0.3944], ["Ge", 0.0001, 0.2513, 0.3463], ["Ge", 0.253, 0.9958, 0.3512], ["Ge", 0.0002, 0.756, 0.3502], ["Ge", 0.2567, 0.4999, 0.3501], ["Ge", 0.5066, 0.2576, 0.353], ["Ge", 0.747, 0.0013, 0.3522], ["Ge", 0.4925, 0.7455, 0.3511], ["Ge", 0.7494, 0.504, 0.3519], ["Ge", 0.125, 0.125, 0.3054], ["Ge", 0.375, 0.375, 0.3054], ["Ge", 0.125, 0.625, 0.3054], ["Ge", 0.375, 0.875, 0.3054], ["Ge", 0.625, 0.125, 0.3054], ["Ge", 0.875, 0.375, 0.3054], ["Ge", 0.625, 0.625, 0.3054], ["Ge", 0.875, 0.875, 0.3054], ["Ge", 0.0, 0.0, 0.2617], ["Ge", 0.25, 0.25, 0.2617], ["Ge", 0.0, 0.5, 0.2617], ["Ge", 0.25, 0.75, 0.2617], ["Ge", 0.5, 0.0, 0.2617], ["Ge", 0.75, 0.25, 0.2617], ["Ge", 0.5, 0.5, 0.2617], ["Ge", 0.75, 0.75, 0.2617], ["Ge", 0.125, 0.375, 0.2181], ["Ge", 0.375, 0.125, 0.2181], ["Ge", 0.125, 0.875, 0.2181], ["Ge", 0.375, 0.625, 0.2181], ["Ge", 0.625, 0.375, 0.2181], ["Ge", 0.875, 0.125, 0.2181], ["Ge", 0.625, 0.875, 0.2181], ["Ge", 0.875, 0.625, 0.2181], ["Ge", 0.0, 0.25, 0.1745], ["Ge", 0.25, 0.0, 0.1745], ["Ge", 0.0, 0.75, 0.1745], ["Ge", 0.25, 0.5, 0.1745], ["Ge", 0.5, 0.25, 0.1745], ["Ge", 0.75, 0.0, 0.1745], ["Ge", 0.5, 0.75, 0.1745], ["Ge", 0.75, 0.5, 0.1745], ["Ge", 0.125, 0.125, 0.1309], ["Ge", 0.375, 0.375, 0.1309], ["Ge", 0.125, 0.625, 0.1309], ["Ge", 0.375, 0.875, 0.1309], ["Ge", 0.625, 0.125, 0.1309], ["Ge", 0.875, 0.375, 0.1309], ["Ge", 0.625, 0.625, 0.1309], ["Ge", 0.875, 0.875, 0.1309], ["Ge", 0.0025, 0.0024, 0.0878], ["Ge", 0.2503, 0.2483, 0.087], ["Ge", 0.0011, 0.4987, 0.0871], ["Ge", 0.2543, 0.7503, 0.0849], ["Ge", 0.5045, 0.9938, 0.0873], ["Ge", 0.7531, 0.2497, 0.0852], ["Ge", 0.5024, 0.5011, 0.0876], ["Ge", 0.7567, 0.7437, 0.0864], ["Ge", 0.1235, 0.3752, 0.0439], ["Ge", 0.3837, 0.1228, 0.0457], ["Ge", 0.1295, 0.8833, 0.0438], ["Ge", 0.3872, 0.6277, 0.0415], ["Ge", 0.6329, 0.3842, 0.0436], ["Ge", 0.8888, 0.1302, 0.0422], ["Ge", 0.6327, 0.8715, 0.0443], ["Ge", 0.8902, 0.626, 0.0415], ["Ge", 0.0303, 0.2362, 0.9943], ["Ge", 0.2447, 0.0207, 0.0009], ["Ge", 0.9918, 0.7806, 0.999], ["Ge", 0.2663, 0.4871, 0.004], ["Ge", 0.4775, 0.2782, 0.006], ["Ge", 0.7764, 0.9838, 0.0056], ["Ge", 0.5433, 0.7221, 0.9974], ["Ge", 0.7645, 0.5004, 0.9983], ["O", 0.8, 0.5517, 0.7277], ["O", 0.8246, 0.7904, 0.7402], ["Sc", 0.6566, 0.8539, 0.7552], ["O", 0.8602, 0.0477, 0.7335], ["Sc", 0.3674, 0.6979, 0.8477], ["O", 0.0703, 0.0452, 0.77], ["O", 0.6025, 0.3987, 0.7129], ["Sc", 0.7665, 0.0621, 0.4995], ["O", 0.9838, 0.5514, 0.822], ["O", 0.0072, 0.8944, 0.6209], ["O", 0.0547, 0.7669, 0.9478], ["Sc", 0.8718, 0.5991, 0.87], ["O", 0.6596, 0.952, 0.8128], ["O", 0.1082, 0.597, 0.4567], ["N", 0.8641, 0.8669, 0.9846], ["O", 0.7195, 0.8372, 0.4892], ["O", 0.1086, 0.3531, 0.6162], ["Sc", 0.9509, 0.3419, 0.6556], ["O", 0.0093, 0.1903, 0.8283], ["O", 0.1522, 0.4198, 0.7823], ["Sc", 0.1485, 0.5993, 0.7978], ["O", 0.5263, 0.4754, 0.932], ["Si", 0.4956, 0.1089, 0.5337], ["O", 0.5084, 0.7723, 0.7727], ["O", 0.4196, 0.8633, 0.855], ["Sc", 0.9636, 0.9138, 0.7474], ["O", 0.2145, 0.5406, 0.9575], ["O", 0.4729, 0.2546, 0.5246], ["O", 0.6058, 0.0019, 0.7241], ["Sc", 0.0262, 0.3764, 0.8322], ["O", 0.5101, 0.2391, 0.9538], ["O", 0.6911, 0.65, 0.6242], ["Sc", 0.7374, 0.0967, 0.6933], ["N", 0.4444, 0.0756, 0.5808], ["Si", 0.7629, 0.9761, 0.8474], ["O", 0.7078, 0.0634, 0.9665], ["O", 0.5125, 0.7555, 0.9441], ["N", 0.9147, 0.4128, 0.4614], ["O", 0.5463, 0.1803, 0.8194], ["N", 0.2482, 0.5543, 0.8567], ["O", 0.8912, 0.3357, 0.8776], ["Sc", 0.9278, 0.1745, 0.7709], ["O", 0.2761, 0.7372, 0.4885], ["Si", 0.3939, 0.7068, 0.7545], ["Sc", 0.9005, 0.0209, 0.6052], ["O", 0.6383, 0.1002, 0.5418], ["O", 0.9528, 0.1937, 0.6155], ["Sc", 0.9475, 0.1485, 0.8876], ["Sc", 0.9033, 0.3751, 0.5237], ["O", 0.0628, 0.3647, 0.702], ["Sc", 0.2877, 0.0051, 0.5885], ["O", 0.9757, 0.7575, 0.871], ["O", 0.0698, 0.7917, 0.522], ["Si", 0.2001, 0.7499, 0.5308], ["Sc", 0.6249, 0.6102, 0.9157], ["O", 0.7569, 0.6534, 0.8138], ["N", 0.8118, 0.6954, 0.5422], ["O", 0.2905, 0.3959, 0.5419], ["Sc", 0.7548, 0.3863, 0.7452], ["Sc", 0.6718, 0.3528, 0.6575], ["O", 0.6531, 0.6145, 0.9823], ["Si", 0.3755, 0.3521, 0.5068], ["O", 0.2127, 0.6351, 0.5626], ["O", 0.9971, 0.5135, 0.9076], ["Si", 0.2967, 0.4114, 0.8562], ["O", 0.1204, 0.9182, 0.8444], ["O", 0.1224, 0.1271, 0.4557], ["N", 0.7702, 0.1174, 0.8663], ["Sc", 0.7022, 0.2698, 0.8395], ["O", 0.3085, 0.3068, 0.4669], ["O", 0.8045, 0.2711, 0.693], ["O", 0.7531, 0.4446, 0.5489], ["O", 0.5834, 0.1774, 0.6695], ["O", 0.4053, 0.5689, 0.7453], ["O", 0.3498, 0.359, 0.9894], ["Sc", 0.6379, 0.1218, 0.9173], ["O", 0.9434, 0.3641, 0.769], ["Si", 0.6831, 0.7149, 0.5192], ["Sc", 0.9063, 0.8369, 0.5203], ["O", 0.6541, 0.0897, 0.4524], ["O", 0.4498, 0.0334, 0.4939], ["Si", 0.0267, 0.7909, 0.6539], ["Sc", 0.4776, 0.1199, 0.7142], ["Sc", 0.5915, 0.3949, 0.5554], ["Sc", 0.2903, 0.7348, 0.6093], ["Sc", 0.4975, 0.0083, 0.8377], ["O", 0.3601, 0.3434, 0.9001], ["O", 0.8895, 0.9341, 0.8229], ["O", 0.7149, 0.5001, 0.868], ["Sc", 0.8897, 0.6435, 0.7695], ["O", 0.7376, 0.8962, 0.887], ["O", 0.5759, 0.7181, 0.5533], ["O", 0.5019, 0.029, 0.8987], ["O", 0.8103, 0.2329, 0.494], ["O", 0.3366, 0.1125, 0.8153], ["O", 0.048, 0.2859, 0.5448], ["O", 0.2894, 0.7158, 0.7899], ["Sc", 0.1361, 0.9219, 0.9096], ["O", 0.9167, 0.9688, 0.4722], ["O", 0.527, 0.5177, 0.5912], ["N", 0.3872, 0.3683, 0.8182], ["O", 0.1744, 0.3315, 0.8646], ["O", 0.2804, 0.956, 0.9525], ["N", 0.0202, 0.2768, 0.9392], ["O", 0.16, 0.1207, 0.5913], ["O", 0.467, 0.7239, 0.6256], ["Sc", 0.7645, 0.6723, 0.6829], ["Sc", 0.8342, 0.5685, 0.5861], ["O", 0.788, 0.676, 0.9157], ["Sc", 0.6059, 0.1192, 0.6072], ["O", 0.0233, 0.7739, 0.7903], ["O", 0.4775, 0.4554, 0.4965], ["O", 0.8211, 0.4475, 0.6394], ["Sc", 0.2344, 0.8876, 0.6909], ["O", 0.3542, 0.7697, 0.711], ["O", 0.6288, 0.2892, 0.6016], ["O", 0.3623, 0.0015, 0.7034], ["Si", 0.0551, 0.4308, 0.7447], ["Si", 0.0747, 0.2323, 0.59], ["Si", 0.9277, 0.3932, 0.9242], ["N", 0.6327, 0.6422, 0.473], ["O", 0.7651, 0.2421, 0.783], ["O", 0.5379, 0.6261, 0.8512], ["Sc", 0.1449, 0.4605, 0.5663], ["O", 0.2688, 0.8458, 0.5603], ["O", 0.6224, 0.7749, 0.6968], ["O", 0.1659, 0.1002, 0.8892], ["O", 0.4286, 0.2459, 0.7538], ["O", 0.3176, 0.897, 0.6375], ["O", 0.6312, 0.4595, 0.7943], ["O", 0.9185, 0.7008, 0.6551], ["O", 0.2609, 0.7703, 0.8997], ["N", 0.8212, 0.4143, 0.9585], ["Si", 0.4175, 0.2294, 0.8044], ["Sc", 0.2027, 0.2405, 0.9197], ["O", 0.0539, 0.8645, 0.6981], ["O", 0.8556, 0.9844, 0.5499], ["O", 0.9713, 0.9854, 0.9109], ["Sc", 0.1513, 0.6281, 0.9126], ["Sc", 0.4105, 0.8797, 0.9163], ["Si", 0.5677, 0.6523, 0.5989], ["Sc", 0.4822, 0.8464, 0.6748], ["Si", 0.0022, 0.8453, 0.833], ["Sc", 0.481, 0.4254, 0.7593], ["O", 0.158, 0.7325, 0.6494], ["O", 0.1628, 0.1455, 0.9801], ["O", 0.5972, 0.2861, 0.8893], ["O", 0.0465, 0.5747, 0.7432], ["Sc", 0.1582, 0.0829, 0.8224], ["O", 0.7483, 0.0324, 0.6364], ["Si", 0.4978, 0.3459, 0.9179], ["Sc", 0.8675, 0.8352, 0.9214], ["Si", 0.6516, 0.5639, 0.8287], ["O", 0.9799, 0.506, 0.559]]}, "structure_after_r2scan": {"lattice_angstrom": [[11.361, 0.0, 0.0], [0.0, 11.361, 0.0], [0.0, 0.0, 32.555]], "sites_fractional": [["Ge", 0.0143, 0.0237, 0.4331], ["Ge", 0.2171, 0.2292, 0.4283], ["Ge", 0.9972, 0.5076, 0.4272], ["Ge", 0.2137, 0.7009, 0.4378], ["Ge", 0.5118, 0.0327, 0.4384], ["Ge", 0.812, 0.2935, 0.4401], ["Ge", 0.5317, 0.5276, 0.4476], ["Ge", 0.7094, 0.7493, 0.4362], ["Ge", 0.1175, 0.3765, 0.3867], ["Ge", 0.3738, 0.1298, 0.3914], ["Ge", 0.1257, 0.8689, 0.3969], ["Ge", 0.3767, 0.6144, 0.3981], ["Ge", 0.6375, 0.3812, 0.402], ["Ge", 0.8781, 0.1361, 0.3913], ["Ge", 0.6014, 0.8806, 0.3925], ["Ge", 0.867, 0.6441, 0.3934], ["Ge", 0.9985, 0.2494, 0.3451], ["Ge", 0.2517, 0.9945, 0.3504], ["Ge", 0.0003, 0.7558, 0.3492], ["Ge", 0.2551, 0.4983, 0.3489], ["Ge", 0.5069, 0.2587, 0.3516], ["Ge", 0.7468, 0.0008, 0.3511], ["Ge", 0.4911, 0.7439, 0.3495], ["Ge", 0.7489, 0.5039, 0.3512], ["Ge", 0.125, 0.125, 0.3054], ["Ge", 0.375, 0.375, 0.3054], ["Ge", 0.125, 0.625, 0.3054], ["Ge", 0.375, 0.875, 0.3054], ["Ge", 0.625, 0.125, 0.3054], ["Ge", 0.875, 0.375, 0.3054], ["Ge", 0.625, 0.625, 0.3054], ["Ge", 0.875, 0.875, 0.3054], ["Ge", 0.0, 0.0, 0.2617], ["Ge", 0.25, 0.25, 0.2617], ["Ge", 0.0, 0.5, 0.2617], ["Ge", 0.25, 0.75, 0.2617], ["Ge", 0.5, 0.0, 0.2617], ["Ge", 0.75, 0.25, 0.2617], ["Ge", 0.5, 0.5, 0.2617], ["Ge", 0.75, 0.75, 0.2617], ["Ge", 0.125, 0.375, 0.2181], ["Ge", 0.375, 0.125, 0.2181], ["Ge", 0.125, 0.875, 0.2181], ["Ge", 0.375, 0.625, 0.2181], ["Ge", 0.625, 0.375, 0.2181], ["Ge", 0.875, 0.125, 0.2181], ["Ge", 0.625, 0.875, 0.2181], ["Ge", 0.875, 0.625, 0.2181], ["Ge", 0.0, 0.25, 0.1745], ["Ge", 0.25, 0.0, 0.1745], ["Ge", 0.0, 0.75, 0.1745], ["Ge", 0.25, 0.5, 0.1745], ["Ge", 0.5, 0.25, 0.1745], ["Ge", 0.75, 0.0, 0.1745], ["Ge", 0.5, 0.75, 0.1745], ["Ge", 0.75, 0.5, 0.1745], ["Ge", 0.125, 0.125, 0.1309], ["Ge", 0.375, 0.375, 0.1309], ["Ge", 0.125, 0.625, 0.1309], ["Ge", 0.375, 0.875, 0.1309], ["Ge", 0.625, 0.125, 0.1309], ["Ge", 0.875, 0.375, 0.1309], ["Ge", 0.625, 0.625, 0.1309], ["Ge", 0.875, 0.875, 0.1309], ["Ge", 0.0004, 0.0025, 0.0875], ["Ge", 0.249, 0.2476, 0.0869], ["Ge", 0.9986, 0.4999, 0.0869], ["Ge", 0.2525, 0.7508, 0.0853], ["Ge", 0.5019, 0.9941, 0.0872], ["Ge", 0.7513, 0.2494, 0.0857], ["Ge", 0.5016, 0.5002, 0.0873], ["Ge", 0.754, 0.7455, 0.0858], ["Ge", 0.1199, 0.3727, 0.0441], ["Ge", 0.3778, 0.1185, 0.0443], ["Ge", 0.1227, 0.8785, 0.0429], ["Ge", 0.3816, 0.6253, 0.0415], ["Ge", 0.6278, 0.3789, 0.0427], ["Ge", 0.8813, 0.1268, 0.0414], ["Ge", 0.6272, 0.8718, 0.0429], ["Ge", 0.8826, 0.623, 0.0402], ["Ge", 0.0252, 0.2333, 0.9951], ["Ge", 0.2364, 0.0162, 1.0], ["Ge", 0.9801, 0.7798, 0.9981], ["Ge", 0.2618, 0.4835, 0.0042], ["Ge", 0.4705, 0.274, 0.005], ["Ge", 0.7673, 0.9839, 0.0031], ["Ge", 0.5352, 0.7191, 0.9974], ["Ge", 0.7545, 0.4966, 0.9977], ["O", 0.7851, 0.5395, 0.726], ["O", 0.8118, 0.7791, 0.737], ["Sc", 0.6446, 0.8477, 0.752], ["O", 0.8428, 0.0346, 0.7306], ["Sc", 0.3487, 0.6822, 0.8468], ["O", 0.0509, 0.0336, 0.7691], ["O", 0.5867, 0.3842, 0.7115], ["Sc", 0.7614, 0.06, 0.4963], ["O", 0.9621, 0.5388, 0.8216], ["O", 0.9912, 0.8834, 0.6162], ["O", 0.0417, 0.7639, 0.9464], ["Sc", 0.8571, 0.587, 0.8717], ["O", 0.6447, 0.9447, 0.8094], ["O", 0.1094, 0.5909, 0.4539], ["N", 0.8535, 0.8649, 0.9827], ["O", 0.7186, 0.8348, 0.4862], ["O", 0.1037, 0.3471, 0.6139], ["Sc", 0.9361, 0.3402, 0.6522], ["O", 0.9878, 0.178, 0.8277], ["O", 0.1346, 0.412, 0.7806], ["Sc", 0.1271, 0.5907, 0.7973], ["O", 0.5092, 0.4676, 0.93], ["Si", 0.4879, 0.1066, 0.529], ["O", 0.4807, 0.7998, 0.7693], ["O", 0.4076, 0.8448, 0.8541], ["Sc", 0.9495, 0.902, 0.7444], ["O", 0.2072, 0.5362, 0.9578], ["O", 0.469, 0.2521, 0.5195], ["O", 0.5907, 0.9863, 0.7156], ["Sc", 0.0079, 0.3635, 0.8302], ["O", 0.4977, 0.2328, 0.9518], ["O", 0.6884, 0.6563, 0.6211], ["Sc", 0.7247, 0.0901, 0.6889], ["N", 0.4332, 0.0748, 0.5758], ["Si", 0.7451, 0.9684, 0.8449], ["O", 0.7014, 0.0583, 0.9617], ["O", 0.5008, 0.75, 0.9439], ["N", 0.912, 0.4098, 0.4595], ["O", 0.5224, 0.1617, 0.8136], ["N", 0.2274, 0.5413, 0.8552], ["O", 0.8848, 0.3335, 0.8779], ["Sc", 0.908, 0.1577, 0.7705], ["O", 0.2751, 0.73, 0.4869], ["Si", 0.3818, 0.7075, 0.7536], ["Sc", 0.8941, 0.0192, 0.6017], ["O", 0.6297, 0.0952, 0.538], ["O", 0.9395, 0.1961, 0.6105], ["Sc", 0.9235, 0.1431, 0.8868], ["Sc", 0.8968, 0.3724, 0.5214], ["O", 0.0461, 0.363, 0.699], ["Sc", 0.2789, 0.001, 0.586], ["O", 0.9525, 0.7489, 0.8691], ["O", 0.0662, 0.7856, 0.5175], ["Si", 0.1955, 0.7445, 0.5283], ["Sc", 0.6117, 0.6022, 0.9165], ["O", 0.7313, 0.642, 0.8098], ["N", 0.8084, 0.693, 0.5387], ["O", 0.2892, 0.3926, 0.5399], ["Sc", 0.7409, 0.3729, 0.7418], ["Sc", 0.6561, 0.3479, 0.6542], ["O", 0.6395, 0.6072, 0.9821], ["Si", 0.372, 0.3522, 0.5036], ["O", 0.2066, 0.6313, 0.5607], ["O", 0.986, 0.5108, 0.9097], ["Si", 0.2774, 0.3984, 0.8543], ["O", 0.1024, 0.906, 0.8434], ["O", 0.1222, 0.1265, 0.454], ["N", 0.7497, 0.1111, 0.8629], ["Sc", 0.6671, 0.2529, 0.8324], ["O", 0.304, 0.3137, 0.4631], ["O", 0.7912, 0.2651, 0.6882], ["O", 0.7461, 0.4438, 0.5459], ["O", 0.5696, 0.1699, 0.6652], ["O", 0.4247, 0.5739, 0.7486], ["O", 0.3451, 0.3567, 0.9889], ["Sc", 0.6175, 0.1139, 0.9143], ["O", 0.9283, 0.3481, 0.7665], ["Si", 0.6794, 0.7122, 0.5159], ["Sc", 0.9031, 0.8355, 0.5179], ["O", 0.6517, 0.0894, 0.4486], ["O", 0.4443, 0.0315, 0.489], ["Si", 0.0159, 0.7843, 0.6504], ["Sc", 0.4633, 0.1122, 0.7102], ["Sc", 0.585, 0.395, 0.5525], ["Sc", 0.2866, 0.732, 0.607], ["Sc", 0.4762, 0.987, 0.8321], ["O", 0.3413, 0.3352, 0.8987], ["O", 0.872, 0.9272, 0.8207], ["O", 0.6986, 0.4978, 0.8686], ["Sc", 0.8691, 0.6332, 0.7691], ["O", 0.7198, 0.8875, 0.884], ["O", 0.5727, 0.7154, 0.5502], ["O", 0.4855, 0.0184, 0.8936], ["O", 0.8044, 0.2314, 0.4916], ["O", 0.3136, 0.0971, 0.8114], ["O", 0.0465, 0.2848, 0.5418], ["O", 0.2741, 0.7022, 0.7878], ["Sc", 0.1204, 0.914, 0.9089], ["O", 0.9149, 0.9694, 0.4703], ["O", 0.527, 0.5173, 0.5905], ["N", 0.366, 0.3531, 0.8157], ["O", 0.1564, 0.3168, 0.862], ["O", 0.2683, 0.9503, 0.9512], ["N", 0.008, 0.2719, 0.94], ["O", 0.1441, 0.1118, 0.5895], ["O", 0.4638, 0.7256, 0.6231], ["Sc", 0.7555, 0.6626, 0.6814], ["Sc", 0.828, 0.5683, 0.5835], ["O", 0.7731, 0.6707, 0.9159], ["Sc", 0.5959, 0.1143, 0.6029], ["O", 0.0045, 0.7637, 0.7892], ["O", 0.4743, 0.4557, 0.494], ["O", 0.8044, 0.4451, 0.6369], ["Sc", 0.2226, 0.8773, 0.6876], ["O", 0.3376, 0.7547, 0.708], ["O", 0.6203, 0.2847, 0.5979], ["O", 0.3521, 0.9886, 0.7018], ["Si", 0.0374, 0.4217, 0.743], ["Si", 0.0663, 0.2291, 0.5872], ["Si", 0.9173, 0.3885, 0.925], ["N", 0.6308, 0.6405, 0.4698], ["O", 0.7444, 0.2253, 0.7778], ["O", 0.5152, 0.609, 0.8473], ["Sc", 0.1395, 0.4542, 0.5639], ["O", 0.2617, 0.8421, 0.558], ["O", 0.6083, 0.7567, 0.6972], ["O", 0.1521, 0.0892, 0.8881], ["O", 0.4074, 0.235, 0.7502], ["O", 0.3111, 0.8934, 0.6349], ["O", 0.6195, 0.4359, 0.7957], ["O", 0.9122, 0.6894, 0.6533], ["O", 0.2448, 0.7623, 0.8983], ["N", 0.8024, 0.4136, 0.9555], ["Si", 0.3928, 0.2148, 0.8005], ["Sc", 0.1864, 0.2299, 0.9184], ["O", 0.0411, 0.8613, 0.6941], ["O", 0.8481, 0.9834, 0.547], ["O", 0.9544, 0.9792, 0.9074], ["Sc", 0.138, 0.6208, 0.9137], ["Sc", 0.3967, 0.8704, 0.9147], ["Si", 0.5644, 0.6539, 0.5965], ["Sc", 0.4735, 0.8424, 0.6765], ["Si", 0.9826, 0.8365, 0.8317], ["Sc", 0.4683, 0.4149, 0.7584], ["O", 0.1497, 0.7314, 0.646], ["O", 0.1543, 0.1411, 0.9791], ["O", 0.5726, 0.2778, 0.8845], ["O", 0.0255, 0.5653, 0.743], ["Sc", 0.1377, 0.0711, 0.8222], ["O", 0.741, 0.0312, 0.6321], ["Si", 0.4802, 0.3382, 0.9158], ["Sc", 0.8494, 0.8309, 0.9199], ["Si", 0.6336, 0.5499, 0.8278], ["O", 0.9736, 0.5007, 0.5582]]}, "definitions": "The barrier for holes is the channel's valence edge less the insulator's, and that for electrons is the insulator's conduction edge less the channel's. By our own rule, the glass's valence edge passes over one filled level for every 20 anions, which in oxides usually puts it 0.2 to 0.7 eV under the highest, and with nitrogen can put it further. Its conduction edge passes over up to as many empty levels that are spread over fewer than ten atoms.", "run_times": ["r²SCAN and HSE06 on the channel's crystal in our DFT code (8 atoms): 44 s on 16 vCPUs (Intel Xeon).", "melt, quench and vibrations of the glass with PET-MAD, 6 runs (113 atoms): 1,718 to 2,060 s each on 4 vCPUs (AMD EPYC).", "r²SCAN relaxation of the glass in our DFT code, 6 runs (113 atoms): 241 to 870 s each on 16 vCPUs (Intel Xeon).", "levels of the glass in our DFT code, once with HSE06 and twice with dielectric-dependent PBE0, 6 runs (113 atoms): 326 to 711 s each on 16 vCPUs (AMD EPYC, Intel Xeon).", "melt and quench of the insulator on the channel with PET-MAD, 10 runs (242 atoms): 646 to 1,311 s each on 16 vCPUs (AMD EPYC, Intel Xeon).", "r²SCAN relaxation of the stack in our DFT code, 10 runs (242 atoms): 276 to 660 s each on 16 vCPUs (Intel Xeon)."]}